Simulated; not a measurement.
{"case": "Sb in place of As at the interface of In₀.₂₅Ga₀.₇₅As on GaAs(001)", "method": "The results below are calculated by density functional theory, and not measured. Each follows the name of its functional. The learned potential PET-MAD relaxed 72 starting structures. From its lowest, r²SCAN in our DFT code (PAW, 500 eV, Gaussian smearing of 0.1 eV) relaxed 6 to 0.02 eV/Å on a shifted 3×3 k-mesh, and gave the listed sites' values on 5×5. The cell keeps the clean superlattice's size. HSE06, also in our DFT code, ran on the whole cell at r²SCAN's structures. Its value is its difference from r²SCAN on 2×2, added to r²SCAN's. Taking that on 2×2 with another shift instead moves the energies and shifts that are given by up to 0.01 eV. Band edges are the bulk crystal's in the same functional, placed in the cell by the potential at its atoms. For the lower density, only each region's lowest site, and any undistorted rival of a distorted one, were relaxed again by r²SCAN in a wider cell, with spin where they had it and values on 3×3. The meshes leave a change of under about 0.03 eV between the densities unresolved. A site has spin only where a moment is given. Nothing has spin–orbit coupling.", "check_against_measurements": "Eight partition energies, of B, P and As between Si or Ge and SiGe and of Be and Zn at junctions on GaAs and InP, were compared with values worked out from measured concentrations, after scaling to the measured alloy where that differed. r²SCAN had the preferred side right in all eight and missed them by 0.05 eV (root mean square), and HSE06 by 0.07 eV, against 0.12 eV for guessing no preference. Arsenic was tested only against Ge, and the values on Si are means over two ordered alloys, of which that with 25% Ge gave P no preference. No measurement tested the segregation energies to the interface itself, the shifts, the offsets, any interstitial, any other dopant or host, or any other sort of junction.", "numerical_checks": "In 13 cases at such junctions, r²SCAN single points in VASP came within 0.02 eV of our DFT code's for one segregation energy each and any shift, and a finer k-mesh moved those by up to 0.02 eV. A longer search found no lower site for that energy. In eight more, with Li, Na, Cu, Br, Tl, Pb, Sc and Cd, r²SCAN in VASP came within 0.03 eV.", "limits": "This is one ordered interface at 0 K, with one dopant atom in each cell. It has no steps, dislocations, vacancies, clusters or second phases, which can dominate a real sample, and nothing tests whether so much of the dopant would dissolve.", "interface": "Calculated figures here are r²SCAN's, unless another method is named. The cell is a coherent (001) superlattice of 28 Å of GaAs and 29 Å of In₀.₂₅Ga₀.₇₅As, in the zinc-blende structure, at r²SCAN's lattice constant of GaAs (a = 5.667 Å). The In₀.₂₅Ga₀.₇₅As is compressed by 2.0% in the plane. The In₀.₂₅Ga₀.₇₅As is an ordered stand-in for the random alloy, in which every As has one In and three Ga neighbours. Its cation planes are alternately half In and pure Ga, and the boundary is taken at the plane of Ga before the first with In. The atoms and the period were relaxed in r²SCAN from the ideal lattice's sites. No intermixed or stepped interface was tried, and there are no dislocations.", "definitions": "The segregation energy is that of the cell with Sb on the lowest site found at the interface, less that with it on the lowest found in one side's interior, both in place of As. It is negative where the dopant prefers the interface, which reaches from about 4.5 Å under the boundary to 3.7 Å over it. The boundary is the height at which GaAs, below, meets In₀.₂₅Ga₀.₇₅As. The energies in sites count from that lowest site at the interface. Every cell is neutral and has one dopant, so in an interior too the dopants form a sheet. Its carriers can pass to the other side, 1 to 2 nm away, so that reference isn't a bulk crystal's at a set Fermi level. The shift is the rise that the dopant gives to the bands of In₀.₂₅Ga₀.₇₅As against those of GaAs, from the electrostatic potential at each side's deep atoms, followed along its slope to the boundary. Only one of the cell's two interfaces is doped. An offset is the edge of In₀.₂₅Ga₀.₇₅As less that of GaAs. It wasn't tried in place of Ga or In or as an interstitial, where it may lie lower.", "dopant_density_in_1e14_per_cm2": 1.56, "segregation_energy_eV": {"from the interior of GaAs": {"r2SCAN": 0.0, "HSE06": 0.0}, "from the interior of In₀.₂₅Ga₀.₇₅As": {"r2SCAN": -0.04, "HSE06": -0.03}}, "band_offset_shift_eV": {"r2SCAN": 0.0, "HSE06": 0.0}, "lowest_site_at_the_interface": {"relaxed_in": "r2SCAN", "place": "the second atomic layer of GaAs", "sort": "in place of As", "height_over_the_boundary_A": -1.4, "neighbours": "4 Ga at 2.57 to 2.59 Å", "replaces_atom": 73}, "partition_energy_eV": {"inside In₀.₂₅Ga₀.₇₅As less inside GaAs": {"r2SCAN": 0.04, "HSE06": 0.03}}, "band_offsets_eV": {"r2SCAN": {"clean": {"valence": 0.11, "conduction": -0.23}, "doped": {"valence": 0.11, "conduction": -0.23}}, "HSE06": {"clean": {"valence": 0.12, "conduction": -0.25}, "doped": {"valence": 0.12, "conduction": -0.25}}}, "at_a_lower_density_in_r2SCAN": {"dopant_density_in_1e14_per_cm2": 0.78, "segregation_energy_eV": {"from the interior of GaAs": 0.0, "from the interior of In₀.₂₅Ga₀.₇₅As": -0.04}, "band_offset_shift_eV": 0.0, "neighbours_at_the_interface": "4 Ga at 2.58 to 2.60 Å"}, "sites": [{"relaxed_in": "r2SCAN", "place": "the interior of GaAs", "sort": "in place of As", "height_over_the_boundary_A": -15.6, "neighbours": "4 Ga at 2.58 Å", "replaces_atom": 33, "counts_as_the_interface": false, "energy_eV": {"r2SCAN": 0.0, "HSE06": 0.0}}, {"relaxed_in": "r2SCAN", "place": "the eighth atomic layer of GaAs", "sort": "in place of As", "height_over_the_boundary_A": -9.9, "neighbours": "4 Ga at 2.58 Å", "replaces_atom": 49, "counts_as_the_interface": false, "energy_eV": {"r2SCAN": 0.0}}, {"relaxed_in": "r2SCAN", "place": "the fourth atomic layer of GaAs", "sort": "in place of As", "height_over_the_boundary_A": -4.3, "neighbours": "4 Ga at 2.58 Å", "replaces_atom": 65, "counts_as_the_interface": true, "energy_eV": {"r2SCAN": 0.0, "HSE06": 0.0}, "band_offset_shift_eV": {"r2SCAN": 0.0, "HSE06": 0.01}}, {"relaxed_in": "r2SCAN", "place": "the second atomic layer of GaAs", "sort": "in place of As", "height_over_the_boundary_A": -1.4, "neighbours": "4 Ga at 2.57 to 2.59 Å", "replaces_atom": 73, "counts_as_the_interface": true, "energy_eV": {"r2SCAN": 0.0, "HSE06": 0.0}, "band_offset_shift_eV": {"r2SCAN": 0.0, "HSE06": 0.0}}, {"relaxed_in": "r2SCAN", "place": "the first atomic layer of In₀.₂₅Ga₀.₇₅As", "sort": "in place of As", "height_over_the_boundary_A": 1.4, "neighbours": "3 Ga at 2.58 Å and 1 In at 2.71 Å", "replaces_atom": 81, "counts_as_the_interface": true, "energy_eV": {"r2SCAN": 0.04}, "band_offset_shift_eV": {"r2SCAN": -0.01}}, {"relaxed_in": "r2SCAN", "place": "the interior of In₀.₂₅Ga₀.₇₅As", "sort": "in place of As", "height_over_the_boundary_A": 13.2, "neighbours": "3 Ga at 2.58 to 2.59 Å and 1 In at 2.71 Å", "replaces_atom": 113, "counts_as_the_interface": false, "energy_eV": {"r2SCAN": 0.04, "HSE06": 0.03}}], "change_in_an_electrons_potential_energy": {"about": "In r²SCAN, with the dopant on that lowest site: the median over the other atoms in slices of 4 Å, against the deep atoms of GaAs.", "height_over_the_boundary_A": [-26, -22, -18, -14, -10, -6, -2, 1, 6, 10, 14, 18, 22, 26, 29], "eV": [0.0, 0.0, 0.0, 0.0, 0.0, -0.01, 0.01, -0.01, 0.0, 0.0, 0.0, 0.0, 0.0, 0.0, 0.0]}, "structures": {"about": "Cartesian positions in Å, both relaxed in r²SCAN. The doped one has the lowest site at the interface, and began from PET-MAD's relaxed structure. Atoms count from 1.", "cell": [[8.0147, 0.0, 0.0], [0.0, 8.0147, 0.0], [0.0, 0.0, 57.7388]], "boundary_z": 27.62, "clean": ["As 4.007 2.028 0.699", "As -0.001 6.035 0.699", "As 4.007 5.987 0.699", "As -0.001 1.980 0.699", "Ga -0.001 0.000 2.137", "Ga 4.007 4.008 2.137", "Ga 4.007 0.000 2.095", "Ga -0.001 4.007 2.095", "As 2.012 0.000 3.533", "As 6.020 4.007 3.533", "As 6.001 0.000 3.533", "As 1.994 4.007 3.533", "Ga 2.003 2.004 4.950", "Ga 6.010 6.011 4.950", "Ga 2.003 6.011 4.950", "Ga 6.011 2.004 4.950", "As 4.007 2.006 6.367", "As 0.000 6.014 6.367", "As 4.007 6.008 6.367", "As 0.000 2.001 6.367", "Ga 0.000 0.000 7.786", "Ga 4.007 4.007 7.786", "Ga 4.007 0.000 7.781", "Ga -0.001 4.007 7.781", "As 2.004 0.000 9.200", "As 6.011 4.007 9.201", "As 6.010 0.000 9.201", "As 2.002 4.007 9.201", "Ga 2.003 2.003 10.618", "Ga 6.010 6.011 10.617", "Ga 2.003 6.011 10.617", "Ga 6.011 2.004 10.618", "As 4.007 2.003 12.034", "As 0.000 6.011 12.034", "As 4.007 6.010 12.034", "As 0.000 2.003 12.034", "Ga 0.000 0.000 13.451", "Ga 4.007 4.007 13.451", "Ga 4.007 -0.001 13.451", "Ga 0.000 4.007 13.451", "As 2.003 -0.001 14.868", "As 6.010 4.007 14.868", "As 6.011 0.000 14.868", "As 2.004 4.007 14.868", "Ga 2.003 2.003 16.285", "Ga 6.011 6.011 16.285", "Ga 2.003 6.010 16.285", "Ga 6.011 2.003 16.285", "As 4.007 2.002 17.702", "As 0.000 6.009 17.702", "As 4.007 6.011 17.702", "As 0.000 2.004 17.702", "Ga 0.000 -0.001 19.116", "Ga 4.007 4.007 19.117", "Ga 4.007 -0.001 19.121", "Ga 0.000 4.006 19.121", "As 2.001 -0.001 20.536", "As 6.008 4.007 20.536", "As 6.013 -0.001 20.536", "As 2.006 4.006 20.536", "Ga 2.003 2.003 21.953", "Ga 6.011 6.010 21.953", "Ga 2.003 6.010 21.952", "Ga 6.010 2.003 21.953", "As 4.007 1.994 23.369", "As -0.001 6.001 23.369", "As 4.007 6.020 23.369", "As -0.001 2.012 23.369", "Ga -0.001 -0.001 24.765", "Ga 4.007 4.007 24.765", "Ga 4.006 0.000 24.808", "Ga -0.001 4.007 24.808", "As 1.979 0.000 26.203", "As 5.986 4.007 26.203", "As 6.034 -0.001 26.203", "As 2.027 4.007 26.203", "Ga 2.003 2.003 27.622", "Ga 6.010 6.011 27.622", "Ga 2.002 6.011 27.622", "Ga 6.010 2.003 27.622", "As 4.006 1.900 29.031", "As -0.001 5.907 29.031", "As 4.006 6.116 29.031", "As -0.001 2.108 29.031", "In -0.002 0.000 30.529", "In 4.005 4.008 30.529", "Ga 4.006 0.001 30.583", "Ga -0.002 4.008 30.583", "As 2.067 0.001 32.084", "As 6.074 4.008 32.084", "As 5.945 0.001 32.084", "As 1.937 4.008 32.084", "Ga 2.002 2.005 33.498", "Ga 6.009 6.012 33.498", "Ga 2.002 6.012 33.497", "Ga 6.009 2.004 33.498", "As 4.006 1.923 34.911", "As -0.002 5.930 34.911", "As 4.005 6.093 34.911", "As -0.002 2.086 34.911", "In -0.001 0.001 36.434", "In 4.006 4.009 36.435", "Ga 4.006 0.001 36.441", "Ga -0.002 4.008 36.442", "As 2.079 0.001 37.966", "As 6.086 4.008 37.966", "As 5.934 0.001 37.965", "As 1.926 4.008 37.966", "Ga 2.003 2.005 39.379", "Ga 6.010 6.012 39.380", "Ga 2.002 6.012 39.379", "Ga 6.010 2.004 39.379", "As 4.006 1.927 40.793", "As -0.001 5.934 40.793", "As 4.006 6.090 40.793", "As -0.001 2.083 40.793", "In 0.000 0.001 42.320", "In 4.008 4.008 42.320", "Ga 4.007 0.001 42.320", "Ga 0.000 4.008 42.320", "As 2.081 0.001 43.848", "As 6.089 4.008 43.848", "As 5.933 0.001 43.847", "As 1.925 4.008 43.847", "Ga 2.003 2.005 45.261", "Ga 6.011 6.012 45.262", "Ga 2.003 6.012 45.261", "Ga 6.010 2.004 45.261", "As 4.007 1.928 46.675", "As 0.000 5.936 46.675", "As 4.007 6.088 46.675", "As 0.000 2.080 46.675", "In 0.000 0.001 48.206", "In 4.008 4.008 48.207", "Ga 4.007 0.001 48.199", "Ga 0.000 4.008 48.199", "As 2.085 0.001 49.730", "As 6.093 4.008 49.730", "As 5.930 0.000 49.729", "As 1.923 4.008 49.730", "Ga 2.004 2.004 51.143", "Ga 6.011 6.012 51.143", "Ga 2.004 6.011 51.143", "Ga 6.011 2.004 51.143", "As 4.007 1.939 52.557", "As 0.000 5.947 52.557", "As 4.007 6.076 52.557", "As 0.000 2.068 52.557", "In 0.000 0.000 54.111", "In 4.007 4.007 54.112", "Ga 4.007 0.000 54.058", "Ga 0.000 4.007 54.058", "As 2.108 0.000 55.610", "As 6.115 4.007 55.610", "As 5.906 0.000 55.609", "As 1.899 4.008 55.610", "Ga 2.003 2.004 57.019", "Ga 6.011 6.011 57.019", "Ga 2.003 6.011 57.019", "Ga 6.010 2.004 57.019"], "doped": ["As 4.001 2.043 0.678", "As -0.007 6.050 0.678", "As 4.001 6.002 0.678", "As -0.007 1.995 0.678", "Ga -0.006 0.015 2.114", "Ga 4.001 4.022 2.114", "Ga 4.001 0.015 2.070", "Ga -0.006 4.022 2.070", "As 2.007 0.015 3.506", "As 6.015 4.023 3.507", "As 5.995 0.015 3.507", "As 1.988 4.023 3.507", "Ga 1.998 2.019 4.921", "Ga 6.005 6.027 4.921", "Ga 1.998 6.027 4.921", "Ga 6.005 2.019 4.921", "As 4.001 2.022 6.335", "As -0.005 6.030 6.335", "As 4.001 6.024 6.335", "As -0.006 2.016 6.335", "Ga -0.005 0.016 7.752", "Ga 4.001 4.023 7.751", "Ga 4.002 0.016 7.747", "Ga -0.005 4.023 7.746", "As 1.999 0.016 9.164", "As 6.007 4.023 9.162", "As 6.005 0.016 9.163", "As 1.997 4.023 9.163", "Ga 1.999 2.020 10.578", "Ga 6.006 6.026 10.576", "Ga 1.999 6.026 10.578", "Ga 6.006 2.020 10.576", "As 4.003 2.021 11.992", "As -0.006 6.026 11.991", "As 4.003 6.025 11.991", "As -0.006 2.020 11.991", "Ga -0.007 0.016 13.403", "Ga 4.003 4.023 13.408", "Ga 4.005 0.016 13.403", "Ga -0.006 4.023 13.408", "As 1.998 0.015 14.812", "As 6.006 4.023 14.824", "As 6.006 0.015 14.821", "As 1.999 4.023 14.821", "Ga 1.999 2.014 16.229", "Ga 6.007 6.028 16.238", "Ga 1.998 6.032 16.230", "Ga 6.006 2.018 16.238", "As 3.998 2.012 17.647", "As 0.000 6.030 17.649", "As 3.998 6.032 17.648", "As 0.000 2.014 17.648", "Ga -0.004 0.015 19.070", "Ga 3.990 4.022 19.048", "Ga 4.003 0.015 19.074", "Ga 0.008 4.021 19.055", "As 1.997 0.013 20.493", "As 6.003 4.020 20.438", "As 6.009 0.013 20.488", "As 2.003 4.020 20.487", "Ga 1.999 2.017 21.910", "Ga 6.005 5.996 21.871", "Ga 2.001 6.022 21.910", "Ga 6.006 2.044 21.871", "As 4.022 2.026 23.306", "As -0.023 5.994 23.303", "As 4.022 6.014 23.309", "As -0.024 2.049 23.305", "Ga -0.093 0.014 24.652", "Ga 4.011 4.019 24.742", "Ga 4.089 0.014 24.705", "Ga -0.004 4.022 24.784", "Sb 1.971 0.010 26.189", "As 5.987 4.019 26.187", "As 6.033 0.010 26.181", "As 2.027 4.016 26.191", "Ga 1.997 2.103 27.700", "Ga 6.009 6.018 27.613", "Ga 2.002 5.931 27.698", "Ga 6.007 2.018 27.609", "As 4.025 1.930 29.060", "As -0.023 5.899 29.064", "As 4.026 6.109 29.061", "As -0.029 2.143 29.065", "In -0.010 0.013 30.536", "In 4.029 4.019 30.578", "Ga 3.999 0.013 30.596", "Ga -0.038 4.022 30.634", "As 2.057 0.015 32.094", "As 6.067 4.025 32.153", "As 5.940 0.017 32.100", "As 1.932 4.022 32.098", "Ga 1.989 2.018 33.512", "Ga 6.000 6.042 33.533", "Ga 1.992 6.026 33.511", "Ga 5.998 2.008 33.533", "As 3.988 1.934 34.933", "As -0.006 5.951 34.934", "As 3.990 6.115 34.932", "As -0.008 2.097 34.934", "In -0.008 0.016 36.459", "In 3.994 4.025 36.447", "Ga 3.987 0.017 36.466", "Ga -0.011 4.025 36.458", "As 2.066 0.016 37.991", "As 6.074 4.024 37.977", "As 5.921 0.017 37.980", "As 1.917 4.023 37.980", "Ga 1.991 2.022 39.396", "Ga 5.998 6.027 39.391", "Ga 1.991 6.024 39.396", "Ga 5.997 2.021 39.391", "As 3.995 1.942 40.805", "As -0.014 5.947 40.804", "As 3.995 6.104 40.805", "As -0.015 2.099 40.804", "In -0.013 0.016 42.327", "In 3.996 4.023 42.330", "Ga 3.995 0.016 42.329", "Ga -0.014 4.023 42.330", "As 2.069 0.015 43.853", "As 6.077 4.022 43.856", "As 5.921 0.015 43.853", "As 1.913 4.022 43.853", "Ga 1.992 2.018 45.264", "Ga 5.999 6.026 45.265", "Ga 1.992 6.026 45.264", "Ga 5.999 2.018 45.265", "As 3.995 1.942 46.676", "As -0.012 5.950 46.676", "As 3.995 6.102 46.676", "As -0.012 2.094 46.676", "In -0.010 0.014 48.204", "In 3.997 4.022 48.204", "Ga 3.997 0.014 48.197", "Ga -0.010 4.022 48.197", "As 2.075 0.014 49.725", "As 6.082 4.022 49.725", "As 5.919 0.014 49.725", "As 1.912 4.022 49.725", "Ga 1.994 2.018 51.135", "Ga 6.002 6.025 51.135", "Ga 1.994 6.025 51.135", "Ga 6.002 2.018 51.135", "As 3.998 1.954 52.546", "As -0.009 5.961 52.546", "As 3.998 6.089 52.547", "As -0.009 2.082 52.547", "In -0.007 0.014 54.099", "In 4.000 4.022 54.099", "Ga 4.000 0.014 54.044", "Ga -0.008 4.022 54.044", "As 2.101 0.015 55.594", "As 6.109 4.022 55.594", "As 5.898 0.015 55.594", "As 1.891 4.022 55.594", "Ga 1.997 2.019 57.001", "Ga 6.004 6.026 57.000", "Ga 1.997 6.026 57.000", "Ga 6.004 2.018 57.000"]}, "run_times": ["r²SCAN relaxation in our DFT code, 7 runs (160 atoms): 259 to 384 s each on 16 vCPUs (AMD EPYC).", "search of the dopant's sites with the learned potential PET-MAD (160 atoms): 158 s on 16 vCPUs (AMD EPYC).", "r²SCAN single point in our DFT code, 11 runs (160 to 320 atoms): 218 to 713 s each on 32 vCPUs (AMD EPYC).", "HSE06 single point in our DFT code, 10 runs (160 atoms): 174 to 228 s each on 32 vCPUs (AMD EPYC).", "r²SCAN single point in our DFT code, 10 runs (160 atoms): 74 to 109 s each on 16 vCPUs (AMD EPYC).", "HSE06 single point in our DFT code, 3 runs (160 atoms): 4,826 to 6,547 s each on 60 vCPUs (Intel Xeon).", "r²SCAN relaxation in our DFT code, 4 runs (320 atoms): 176 to 503 s each on 32 vCPUs (AMD EPYC).", "r²SCAN band edges of a bulk crystal in our DFT code, 4 runs (2 to 8 atoms): 2 to 16 s each on 16 vCPUs (AMD EPYC).", "HSE06 band edges of a bulk crystal in our DFT code, 2 runs (2 to 8 atoms): 8 to 35 s each on 16 vCPUs (AMD EPYC)."]}